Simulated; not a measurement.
{"formula": "Cu2TiGa", "space_group": "F-43m", "property": "optical response and colour of a metal", "method": {"name": "r²SCAN", "program": "dft", "known_error": "In our tests on 21 metals, its reflectance near 633 nm missed the measured one by 4 percentage points in the median, but by 19 to 28 in copper, TiN and AuAl₂, and in an earlier test by 38 in VN."}, "notes": ["The spectrum is that of independent particles, without local fields or spin–orbit coupling. The free electrons' damping isn't calculated, but taken as 0.1 eV. The transitions between bands are smeared by 0.1 eV, and their lifetimes, which would smooth peaks and dips, are left out.", "A reflectance is a flat surface's at normal incidence, and the colour is that of its mirror reflection in daylight. They and ε are means over polarisations. The film is free-standing and has that mean ε, and the sunlight is AM1.5G. The sphere is far smaller than the wavelength, and a value for a range is a mean over photon energy. The dip is the lowest clear local minimum from 390 to 750 nm, and its place is only rough.", "r²SCAN puts the filled d bands of Cu too high, so any transitions from them begin too low, in a true metal by some tenths of an eV.", "The lowest plasmon is taken as the first energy at which ε₁ rises through zero with an ε₂ under 2, or under 5 if that zero is sharp. The strongest peak of energy loss can lie far higher. Over 8 eV ε₁ often grazes zero, so the plasmon can be many eV wide, and another zero could have counted. Its energy hasn't been tested against measurement."], "caution": "The crystal's structure or ground state is in some doubt; see the notes after the results.", "values": {"unscreened_plasma_energy_of_free_electrons_eV": 4.38, "lowest_plasmon_eV": 14.74, "interband_onset_eV": null, "reflectance_percent": {"450 nm": 35, "550 nm": 41, "633 nm": 40, "650 nm": 41}, "permittivity_at_633_nm": {"ε1": 3.4, "ε2": 12}, "dip_in_reflectance": {"wavelength_nm": 470, "reflectance_percent": 35}, "interband_ε2": {"0.5 eV": 16, "0.75 eV": 20, "1 eV": 22, "1.25 eV": 21, "1.5 eV": 21, "2 eV": 12, "3 eV": 9.4, "5 eV": 13}, "colour_CIELAB": {"L*": 70, "a*": 0, "b*": 6, "C*": 6}, "sunlight_absorbed_by_an_opaque_piece_percent": 51, "daylight_through_a_10_nm_film_percent": 36, "absorption_of_a_small_sphere_in_water_um2_per_um3": {"400 to 700 nm": 15, "700 to 1350 nm": 6.7}, "mean_interband_ε2_from_800_to_2500_nm": 20}, "structure": {"cell": {"a": 5.98}, "sites": [["Cu", "4a", 0, 0, 0], ["Cu", "4c", 0.25, 0.25, 0.25], ["Ti", "4b", 0.5, 0.5, 0.5], ["Ga", "4d", 0.75, 0.75, 0.75]], "relaxed_in": "r²SCAN", "starting_structure": "a calculated one from the Open Quantum Materials Database"}, "ground_state": {"method": "r²SCAN", "program": "dft", "energy_above_hull_meV_per_atom": 81, "magnetic_order": "none"}, "notes_on_the_results": {"notes": ["The mean ε₁ first rises through zero at 0.89 eV, but with an ε₂ of 24 that is too damped to count as a plasmon. The lowest zero that is sharp, or has little loss, is the plasmon at 14.74 eV.", "Up to 8 eV, the mean ε₂ of the transitions between bands has local peaks of 22 at 1.0 eV and 18 at 4.4 eV. It is already over 1 at 0.3 eV, the lowest energy that is looked at, so no onset is given. A clear window, in which it stays under 1 just above the plasmon, is looked for only where the plasmon lies under 5 eV.", "Between 0.5 and 5 eV, a small sphere of it in water absorbs with its most prominent peak at 2.44 eV, where its cross-section for each volume is 17 μm² per μm³ and ε is 3.7 + 10i. By 5 eV that cross-section has risen further, to 39. The sphere's plasmon needs ε₁ near −3.5 and a small ε₂.", "The remaining notes are on the crystal's structure and ground state.", "Another structure of this formula, one from the Materials Project in space group Fm-3m, lies 62 meV per atom below the crystal."]}, "run_times": {"this_property": ["r²SCAN single point with independent-particle optics (4 atoms, 10×10×10 k-mesh, 55 bands, k·p interpolation between the k-points): 18 s on 4 vCPUs (Intel Xeon)."]}}